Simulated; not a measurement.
{"material": "amorphous Ge₃₆As₁₈Te₄₆", "nominal_atomic_percent": {"As": 18.0, "Ge": 36.0, "Te": 46.0}, "how_its_cells_were_made": "A learned potential (a NEP) cooled 6 melts of about 100 atoms (starting temperature 1200 K) at 0.7 K/ps, under 0.3 GPa, and another, PET-MAD, annealed them. VASP, in r²SCAN+rVV10 without spin, then relaxed each glass's atoms and volume at 0 K. The melts were cooled under a load, which was chosen to bring six trial glasses near their measured densities. So fast a quench leaves more disorder than a real glass has, and the composition may really crystallise or unmix.", "cells": 6, "density": {"method": "The volume that VASP's r²SCAN+rVV10 gave after the learned potential's quench.", "known_error": "It was about 4% under the measured density in 32 chalcogenide glasses and films.", "g_per_cm3": 5.3}, "thermal_conductivity": {"method": "Calculated by the harmonic theory of Allen and Feldman, in r²SCAN+rVV10 without spin, by our plane-wave PAW DFT code. That relaxed each cell's atoms again at its volume, to 0.003 eV/Å, and found its force constants by perturbation theory, at 300 eV and Γ. They were interpolated to 4×4×4 wavevectors, with the long-ranged forces of the Born charges. Those forces are left out in cells 5 and 6, where the filled and empty levels at that k-point, which may be a defect's, lie within 0.5 eV, and the levels there are smeared by 0.05 eV. A mode's diffusivity sums its couplings to the others by the heat flux, and we gave that sum's delta function a Gaussian's standard deviation of 0.34 to 0.36 meV, which is four spacings of the lower half of the modes. The modes have Bose–Einstein statistics, and the structure is frozen at every temperature. Anharmonicity, the long free paths of sound waves, any electrons' heat and a film's interfaces are left out.", "known_error": "It usually reads low, and it failed its check on changes. For about 35 chalcogenide glasses and films at room temperature, it gave a median of about 0.75 of the measured value, and 0.6 to 1.15 for eight in ten. Most bulk selenides read about 0.7, as did Ge₂Sb₂Te₅, the best-measured film, while one laboratory's films and two Te-rich glasses mostly read high. It followed the changes among bulk Ge–Ga–Se glasses, but among like tellurides it did worse than assuming none. Other temperatures are unchecked, and many such glasses soften or crystallise below 600 K.", "numerical_tests": "In tests on about ten chalcogenide cells, another k-point moved the value at 300 K by up to 4%, and the recommended 500 eV by about 1% at most. Leaving out the Born charges' forces lowered it by 2 to 6%. VASP's force constants, with our own sum, gave 7% more in one cell. Twice the atoms moved GeSe₂'s by −1 ± 3%.", "cautions": ["Some of these results are doubtful; see the notes after them."], "at_300_k_w_per_m_k": 0.151, "its_standard_error_over_the_cells": 0.006, "by_cell_at_300_k_w_per_m_k": {"1": 0.159, "2": 0.127, "3": 0.143, "4": 0.166, "5": 0.147, "6": 0.165}, "thermal_diffusivity_at_300_k_mm2_per_s": 0.117, "by_temperature_w_per_m_k": {"100 K": 0.14, "150 K": 0.147, "200 K": 0.149, "250 K": 0.151, "300 K": 0.151, "400 K": 0.152, "500 K": 0.152, "600 K": 0.153}, "notes_on_the_results": {"cautions": ["In cell 2, some interpolated modes away from Γ are imaginary, and are left out."]}}, "minimum_thermal_conductivity": {"method": "Cahill and Pohl's formula, for comparison, with the speeds of sound from Voigt's averages of VASP's r²SCAN+rVV10 elastic constants. For those a learned potential proposed how the ions follow a strain.", "known_error": "It reads high. For about 35 chalcogenides, the value at 300 K was a median 1.3 times the measured one, and 1.1 to 2.1 for eight in ten. Such cells' Young's moduli average about 14% under the measured ones, so the speeds are probably a little low.", "longitudinal_and_transverse_speeds_km_per_s": [2.52, 1.38], "at_300_k_w_per_m_k": 0.29, "at_high_temperature_w_per_m_k": 0.3}, "thermodynamics": {"method": "Our harmonic sums over the same r²SCAN+rVV10 modes of our DFT code, at constant volume.", "known_error": "They weren't checked against measurements. They leave out anharmonicity, expansion, the glass transition and the configurational entropy.", "heat_capacity_j_per_g_k": {"100 K": 0.191, "150 K": 0.22, "200 K": 0.234, "250 K": 0.24, "300 K": 0.244, "400 K": 0.248, "500 K": 0.25, "600 K": 0.251}, "vibrational_entropy_at_300_k_j_per_k_and_mole_of_atoms": 44.0, "zero_point_energy_mev_per_atom": 22.8}, "vibrations": {"method": "Our sums over the same harmonic r²SCAN+rVV10 modes and Allen–Feldman diffusivities of our DFT code, with the cells pooled. A participation ratio is 1 where all atoms share a mode's energy equally.", "known_error": "They weren't checked against measurements. In four cells of various glasses, VASP's wavenumbers agreed within about 5 cm⁻¹ (root mean square). So small a cell describes the lowest band poorly, and overstates a localised mode's participation ratio.", "columns": ["per cent of the modes", "their mean diffusivity in mm²/s", "per cent of the conductivity at 300 K", "their mean participation ratio at Γ", "per cent of the infrared intensity at Γ, by the Born charges of cells 1, 2, 3 and 4"], "by_wavenumber_per_cm": {"0 to 20": [2.0, 0.581, 10.2, 0.34, 0.6], "20 to 40": [9.4, 0.3, 24.9, 0.41, 2.6], "40 to 60": [13.5, 0.211, 25.3, 0.44, 5.3], "60 to 80": [13.7, 0.155, 18.7, 0.47, 5.9], "80 to 100": [10.3, 0.102, 9.2, 0.41, 6.7], "100 to 120": [5.7, 0.057, 2.8, 0.25, 10.3], "120 to 140": [5.7, 0.04, 2.0, 0.2, 11.7], "140 to 160": [5.7, 0.031, 1.5, 0.16, 10.4], "160 to 180": [6.2, 0.022, 1.1, 0.13, 9.2], "180 to 200": [7.2, 0.024, 1.4, 0.14, 13.3], "200 to 220": [7.3, 0.022, 1.3, 0.13, 10.0], "220 to 240": [7.3, 0.017, 1.0, 0.11, 8.6], "240 to 260": [4.8, 0.011, 0.4, 0.08, 4.6], "260 to 280": [1.2, 0.006, 0.1, 0.06, 0.8], "280 to 300": [0.2, 0.0, 0.0, 0.03, 0.0]}}, "dielectric_response": {"method": "Perturbation theory in r²SCAN+rVV10 by our DFT code, on one shifted k-point, with the ions' part from the harmonic modes at Γ. One soft mode can dominate that part in a cell, so these are medians over cells 1, 2, 3 and 4.", "known_error": "These weren't checked against measurements, and defect levels in a quenched cell's gap can inflate them. In 99 chalcogenide cells the electronic constant was a median 6% above that of a method in VASP, and the static one 9%. In cells 1, 2, 3 and 4, the program warned that the k-points may be too few for this response.", "electronic_dielectric_constant": 17.4, "static_dielectric_constant": 28.0, "mean_born_charges_e": {"As": -0.03, "Ge": 1.93, "Te": -1.51}}, "run_times": ["r²SCAN+rVV10 relaxation, perturbation theory with a field and Allen–Feldman sums in our DFT code, 4 runs (100 atoms): 704 to 1,196 s each on 16 vCPUs (AMD EPYC).", "r²SCAN+rVV10 relaxation, perturbation theory and Allen–Feldman sums in our DFT code, 2 runs (100 atoms): 905 to 971 s each on 16 vCPUs (AMD EPYC)."]}